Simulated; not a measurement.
{"series": "Asymmetric tilt boundaries about [110] in Cu (fcc)", "what_changes": "the angle, and with it the boundary's planes", "about": "These values are gathered from the members' own records, and the series may have further members that aren't given here. A pair of members is compared in the methods that have both. The methods disagree on it if two put it in opposite orders, each by more than any stated margin, and it's otherwise too close to tell if one is within that margin. Signs are counted likewise. A percentage is null where the mean size is within the margin. Agreement between methods doesn't show that they're right.", "quantities": [{"quantity": "the specific resistance at 300 K, in fΩ m²", "methods_and_checks": ["Plane-wave DFT, of one flat boundary in a small repeat, which r²SCAN relaxed from learned potentials' proposals. A resistance is from the Landauer transmission, and leaves out the perfect crystals' ballistic one. This method missed its lab check. As a share of what measured polycrystals show for each boundary crossed, which is itself uncertain by up to twofold, the median resistance of three to five clean general boundaries was about 110% in Al, 30% in Cu and 30% in Ni. Against less certain measurements it was about 110% in Ag, 50% in Au and 90% in Mo. In Zn the search gave too few boundaries to compare. Earlier studies by this method missed too, as real boundaries in bulk metals resisted more than the calculated ones. These energies haven't been compared with measurements."], "members": [{"member": "asymmetric 12.7° tilt boundary about [110], (-6 6 7)/(-7 7 5)", "note": "A candidate that r²SCAN put 0.03 J/m² (5%) lower was set aside, since even a grain's middle had left the crystal's sites. That gain may come only from the cell's two boundaries meeting, but between thicker grains this one may spread further. Atoms in the middle between the two boundaries lie up to 0.3 Å from the crystal's sites, so the junction is strained where it meets the perfect crystals, and a longer cell may give other values. In r²SCAN and PBEsol: a crystal's potential in the slab strays from its bulk's by over 0.15 eV somewhere, so the slab may be too short.", "r²SCAN": 0.134, "PBEsol": 0.134, "LAK": 0.136}, {"member": "asymmetric 24.7° tilt boundary about [110], (-6 6 5)/(-7 7 1)", "note": "Atoms in the middle between the two boundaries lie up to 0.2 Å from the crystal's sites, so the junction is strained where it meets the perfect crystals, and a longer cell may give other values. In PBEsol: a crystal's potential in the slab strays from its bulk's by over 0.15 eV somewhere, so the slab may be too short.", "r²SCAN": 0.223, "PBEsol": 0.222, "LAK": 0.23}, {"member": "asymmetric 34.3° tilt boundary about [110], (-6 6 5)/(1 -1 -3)", "note": "Atoms in the middle between the two boundaries lie up to 0.3 Å from the crystal's sites, so the junction is strained where it meets the perfect crystals, and a longer cell may give other values. In PBEsol: a crystal's potential in the slab strays from its bulk's by over 0.15 eV somewhere, so the slab may be too short.", "r²SCAN": 0.179, "PBEsol": 0.178, "LAK": 0.183}, {"member": "asymmetric 45.0° tilt boundary about [110], (-2 2 7)/(-5 5 3)", "note": "A candidate that r²SCAN put 0.04 J/m² (5%) lower was set aside, since even a grain's middle had left the crystal's sites. That gain may come only from the cell's two boundaries meeting, but between thicker grains this one may spread further. Atoms in the middle between the two boundaries lie up to 0.3 Å from the crystal's sites, so the junction is strained where it meets the perfect crystals, and a longer cell may give other values. In r²SCAN and PBEsol: a crystal's potential in the slab strays from its bulk's by over 0.15 eV somewhere, so the slab may be too short.", "r²SCAN": 0.17, "PBEsol": 0.17, "LAK": 0.175}, {"member": "asymmetric 55.9° tilt boundary about [110], (-1 1 11)/(-7 7 5)", "note": "In r²SCAN another form, within 0.01 J/m² of this one, resists 6% more. In PBEsol: the sum over k-points may be over 5% off. In PBEsol: a crystal's potential in the slab strays from its bulk's by over 0.15 eV somewhere, so the slab may be too short.", "r²SCAN": 0.128, "PBEsol": 0.128, "LAK": 0.131}, {"member": "asymmetric 70.5° tilt boundary about [110], (0 0 1)/(-2 2 1)", "r²SCAN": 0.124, "PBEsol": 0.124, "LAK": 0.127}, {"member": "asymmetric 78.6° tilt boundary about [110], (0 0 1)/(-7 7 2)", "note": "Fewer than two of the independent searches ended on a form that r²SCAN puts within 0.03 J/m² of this one, so a lower one may well exist. A candidate that r²SCAN put 0.02 J/m² (4%) lower was set aside, since even a grain's middle had left the crystal's sites. That gain may come only from the cell's two boundaries meeting, but between thicker grains this one may spread further. Atoms in the middle between the two boundaries lie up to 0.3 Å from the crystal's sites, so the junction is strained where it meets the perfect crystals, and a longer cell may give other values. The disturbed atoms spread over 12 Å, which leaves on average only 3 Å of undisturbed crystal between one boundary and the next, so thicker grains may give other values. In PBEsol: a crystal's potential in the slab strays from its bulk's by over 0.15 eV somewhere, so the slab may be too short.", "r²SCAN": 0.153, "PBEsol": 0.153, "LAK": 0.157}, {"member": "asymmetric 90.0° tilt boundary about [110], (-1 1 0)/(0 0 -1)", "note": "Atoms in the middle between the two boundaries lie up to 0.2 Å from the crystal's sites, so the junction is strained where it meets the perfect crystals, and a longer cell may give other values.", "r²SCAN": 0.169, "PBEsol": 0.168, "LAK": 0.173}], "agreement": {"margin": 0.007, "all methods": {"on_each_member's_sign": {"agree": 8, "disagree": 0}, "on_each_pair's_order": {"agree": 25, "disagree": 0, "too_close_to_tell": 3}}, "PBEsol against r²SCAN": {"on_each_member's_sign": {"agree": 8, "disagree": 0}, "on_each_pair's_order": {"agree": 25, "disagree": 0, "too_close_to_tell": 3}, "mean_difference": -0.000375, "mean_absolute_difference_as_percent_of_the_mean_size": 0.2, "mean_absolute_difference_in_changes_between_members_as_percent_of_their_mean_size": 1.4}, "LAK against r²SCAN": {"on_each_member's_sign": {"agree": 8, "disagree": 0}, "on_each_pair's_order": {"agree": 25, "disagree": 0, "too_close_to_tell": 3}, "mean_difference": 0.004, "mean_absolute_difference_as_percent_of_the_mean_size": 2.5, "mean_absolute_difference_in_changes_between_members_as_percent_of_their_mean_size": 4.5}}}, {"quantity": "the energy, in J/m²", "methods_and_checks": ["Plane-wave DFT, of one flat boundary in a small repeat, which r²SCAN relaxed from learned potentials' proposals. A resistance is from the Landauer transmission, and leaves out the perfect crystals' ballistic one. This method missed its lab check. As a share of what measured polycrystals show for each boundary crossed, which is itself uncertain by up to twofold, the median resistance of three to five clean general boundaries was about 110% in Al, 30% in Cu and 30% in Ni. Against less certain measurements it was about 110% in Ag, 50% in Au and 90% in Mo. In Zn the search gave too few boundaries to compare. Earlier studies by this method missed too, as real boundaries in bulk metals resisted more than the calculated ones. These energies haven't been compared with measurements."], "members": [{"member": "asymmetric 12.7° tilt boundary about [110], (-6 6 7)/(-7 7 5)", "note": "A candidate that r²SCAN put 0.03 J/m² (5%) lower was set aside, since even a grain's middle had left the crystal's sites. That gain may come only from the cell's two boundaries meeting, but between thicker grains this one may spread further. Atoms in the middle between the two boundaries lie up to 0.3 Å from the crystal's sites, so the junction is strained where it meets the perfect crystals, and a longer cell may give other values. In r²SCAN and PBEsol: a crystal's potential in the slab strays from its bulk's by over 0.15 eV somewhere, so the slab may be too short.", "r²SCAN": 0.61, "PBEsol": 0.63, "RPBE": 0.5}, {"member": "asymmetric 24.7° tilt boundary about [110], (-6 6 5)/(-7 7 1)", "note": "Atoms in the middle between the two boundaries lie up to 0.2 Å from the crystal's sites, so the junction is strained where it meets the perfect crystals, and a longer cell may give other values. In PBEsol: a crystal's potential in the slab strays from its bulk's by over 0.15 eV somewhere, so the slab may be too short.", "r²SCAN": 0.88, "PBEsol": 0.92, "RPBE": 0.71}, {"member": "asymmetric 34.3° tilt boundary about [110], (-6 6 5)/(1 -1 -3)", "note": "Atoms in the middle between the two boundaries lie up to 0.3 Å from the crystal's sites, so the junction is strained where it meets the perfect crystals, and a longer cell may give other values. In PBEsol: a crystal's potential in the slab strays from its bulk's by over 0.15 eV somewhere, so the slab may be too short.", "r²SCAN": 0.78, "PBEsol": 0.81, "RPBE": 0.63}, {"member": "asymmetric 45.0° tilt boundary about [110], (-2 2 7)/(-5 5 3)", "note": "A candidate that r²SCAN put 0.04 J/m² (5%) lower was set aside, since even a grain's middle had left the crystal's sites. That gain may come only from the cell's two boundaries meeting, but between thicker grains this one may spread further. Atoms in the middle between the two boundaries lie up to 0.3 Å from the crystal's sites, so the junction is strained where it meets the perfect crystals, and a longer cell may give other values. In r²SCAN and PBEsol: a crystal's potential in the slab strays from its bulk's by over 0.15 eV somewhere, so the slab may be too short.", "r²SCAN": 0.77, "PBEsol": 0.79, "RPBE": 0.62}, {"member": "asymmetric 55.9° tilt boundary about [110], (-1 1 11)/(-7 7 5)", "note": "In r²SCAN another form, within 0.01 J/m² of this one, resists 6% more. In PBEsol: the sum over k-points may be over 5% off. In PBEsol: a crystal's potential in the slab strays from its bulk's by over 0.15 eV somewhere, so the slab may be too short.", "r²SCAN": 0.57, "PBEsol": 0.59, "RPBE": 0.46}, {"member": "asymmetric 70.5° tilt boundary about [110], (0 0 1)/(-2 2 1)", "r²SCAN": 0.64, "PBEsol": 0.66, "RPBE": 0.52}, {"member": "asymmetric 78.6° tilt boundary about [110], (0 0 1)/(-7 7 2)", "note": "Fewer than two of the independent searches ended on a form that r²SCAN puts within 0.03 J/m² of this one, so a lower one may well exist. A candidate that r²SCAN put 0.02 J/m² (4%) lower was set aside, since even a grain's middle had left the crystal's sites. That gain may come only from the cell's two boundaries meeting, but between thicker grains this one may spread further. Atoms in the middle between the two boundaries lie up to 0.3 Å from the crystal's sites, so the junction is strained where it meets the perfect crystals, and a longer cell may give other values. The disturbed atoms spread over 12 Å, which leaves on average only 3 Å of undisturbed crystal between one boundary and the next, so thicker grains may give other values. In PBEsol: a crystal's potential in the slab strays from its bulk's by over 0.15 eV somewhere, so the slab may be too short.", "r²SCAN": 0.68, "PBEsol": 0.71, "RPBE": 0.55}, {"member": "asymmetric 90.0° tilt boundary about [110], (-1 1 0)/(0 0 -1)", "note": "Atoms in the middle between the two boundaries lie up to 0.2 Å from the crystal's sites, so the junction is strained where it meets the perfect crystals, and a longer cell may give other values.", "r²SCAN": 0.67, "PBEsol": 0.7, "RPBE": 0.55}], "agreement": {"margin": 0.03, "all methods": {"on_each_member's_sign": {"agree": 8, "disagree": 0}, "on_each_pair's_order": {"agree": 23, "disagree": 0, "too_close_to_tell": 5}}, "PBEsol against r²SCAN": {"on_each_member's_sign": {"agree": 8, "disagree": 0}, "on_each_pair's_order": {"agree": 24, "disagree": 0, "too_close_to_tell": 4}, "mean_difference": 0.0262, "mean_absolute_difference_as_percent_of_the_mean_size": 3.7, "mean_absolute_difference_in_changes_between_members_as_percent_of_their_mean_size": 6.7}, "RPBE against r²SCAN": {"on_each_member's_sign": {"agree": 8, "disagree": 0}, "on_each_pair's_order": {"agree": 23, "disagree": 0, "too_close_to_tell": 5}, "mean_difference": -0.133, "mean_absolute_difference_as_percent_of_the_mean_size": 18.9, "mean_absolute_difference_in_changes_between_members_as_percent_of_their_mean_size": 21.1}}}]}